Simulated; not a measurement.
{"formula": "Cs2RbCa2F7", "space_group": "I4/mmm", "property": "effective masses", "method": {"name": "r²SCAN without spin–orbit coupling or phonons, as the bare bands' conductivity masses, averaged over each edge's carriers at 300 K", "program": "The DFT code and BoltzTraP2 26.3.1", "known_error": "We have no test on bands as narrow as its holes', whose masses depend strongly on the functional, and whose real carriers often hop as small polarons, while in our tests the electrons' masses of 12 semiconductors were 8% off HSE06's."}, "notes": ["A carrier's mass is the harmonic mean over directions.", "The distance to the next band is the least at one k-point, among the states within 0.1 eV of the edge.", "Values are capped at 50 mₑ. A heavier mass is only rough, and the interpolation's noise can make it far too light.", "Coordinates of k are in the reciprocal axes of the conventional cell.", "The remaining notes are on the crystal's structure and ground state.", "The gap of a halide in r²SCAN is typically 25 to 35% too narrow, by our tests."], "structure": {"cell": {"a": 4.473, "c": 23.731}, "sites": [["Cs", "4e", 0, 0, 0.1862], ["Rb", "2a", 0, 0, 0], ["Ca", "4e", 0, 0, 0.4061], ["F", "2b", 0, 0, 0.5], ["F", "4e", 0, 0, 0.3114], ["F", "8g", 0, 0.5, 0.092]], "relaxed_in": "r²SCAN", "starting_structure": "a calculated one from the Alexandria database"}, "values": {"electron_mass_mₑ": 0.52, "electron_masses_by_direction_mₑ": {"in the ab plane": 0.48, "along c": 0.6}, "electron_density_of_states_mass_mₑ": 0.51, "effective_density_of_conduction_states_at_300_K_per_cm3": 9.1e+18, "conduction_bottom_at": "Γ", "distance_to_the_next_conduction_band_eV": 0.43, "hole_mass_mₑ": 4.2, "hole_masses_by_direction_mₑ": {"in the ab plane": 2.8, "along c": "over 50"}, "hole_density_of_states_mass_mₑ": 11, "effective_density_of_valence_states_at_300_K_per_cm3": 9.1e+20, "valence_top_at": "zone-boundary point k = (0.5, 0.5, 0)", "distance_to_the_next_valence_band_eV": 0.0}, "ground_state": {"method": "r²SCAN", "program": "dft", "energy_above_hull_meV_per_atom": 7, "magnetic_order": "none"}, "notes_on_the_results": {"notes": ["Holes, whose edge lies at the zone-boundary point k = (0.5, 0.5, 0): 2.79 mₑ in the ab plane and over 320 along c, with a harmonic mean of 4.16. Their density-of-states mass, with all bands and valleys, is 10.9 mₑ. Two bands meet at the edge, to within 5 meV."]}, "run_times": {"this_property": ["r²SCAN single point with band energies (12 atoms, 49 k-points, bands at 30 k-points): 15 s on 4 vCPUs (Intel Xeon).", "r²SCAN single point with band energies, 4 runs (12 atoms, 49 k-points): from 13 s (bands at 245 k-points) to 34 s (bands at 320 k-points) on 16 vCPUs, summing to 93 s.", "BoltzTraP2, band interpolation and Boltzmann transport (12 atoms, 11 bands, 408 irreducible k-points): 9 s on 4 vCPUs (AMD EPYC).", "Together these used 26 vCPU-minutes."]}}